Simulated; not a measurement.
{"formula": "Cs2S2O6", "space_group": "P6_3mc", "property": "elastic stiffness", "method": {"name": "r²SCAN, from the stresses under strains of about 1% with the atoms relaxed, at 0 K", "program": "dft", "known_error": "In our tests of r²SCAN on semiconductors and insulators without moments, the bulk modulus was typically 6% from the measured one (167 crystals), and the shear modulus 4%, mostly too high (57)."}, "notes": ["The constants are the independent ones, in Voigt's notation, with x along a and y in the plane of a and b.", "The first three moduli are a polycrystal's, as Hill's means of Reuss's and Voigt's bounds, and they give the sound speeds and the Debye temperature. The hydrostatic bulk modulus is a single crystal's, in the limit of zero pressure. The minimum conductivity is Cahill's estimate of what vibrations alone would carry in the same solid fully disordered, at high temperature, and isn't the crystal's.", "An elastically stable crystal can still have unstable vibrations.", "The remaining notes are on the crystal's structure and ground state.", "The gap in r²SCAN is typically 20 to 30% too narrow, by our tests."], "structure": {"cell": {"a": 6.349, "c": 11.672}, "sites": [["Cs", "2a", 0, 0, 0], ["Cs", "2b", "1/3", "2/3", 0.2395], ["S", "2b", "1/3", "2/3", 0.7207], ["S", "2b", "1/3", "2/3", 0.9053], ["O", "6c", 0.2044, 0.7956, 0.6909], ["O", "6c", 0.4619, 0.5381, 0.9376]], "relaxed_in": "r²SCAN", "starting_structure": "a measured one from the Crystallography Open Database"}, "values": {"bulk_modulus_GPa": 14.7, "shear_modulus_GPa": 8.3, "young_modulus_GPa": 20.9, "poisson_ratio": 0.26, "elastically_stable": true, "elastic_constants_GPa": {"C11": 33.0, "C12": 16.6, "C13": 8.1, "C33": 15.4, "C44": 9.0}, "density_g_per_cm3": 3.47, "hydrostatic_bulk_modulus_GPa": 13.1, "bulk_modulus_bounds_GPa": [13.1, 16.3], "shear_modulus_bounds_GPa": [8.1, 8.5], "universal_anisotropy_index": 0.5, "bulk_over_shear_modulus": 1.78, "young_moduli_along_x_y_z_GPa": [23.4, 23.4, 12.8], "linear_compressibilities_along_x_y_z_per_TPa": [11.5, 11.5, 52.8], "longitudinal_sound_speed_km_per_s": 2.72, "transverse_sound_speed_km_per_s": 1.54, "mean_sound_speed_km_per_s": 1.72, "debye_temperature_K": 187, "minimum_lattice_thermal_conductivity_W_per_m_K": 0.43}, "measured": ["Measured: Debye temperature 180.2 K (hexagonal, 293 K, from elastic constants, Hill average of room-temperature constants).", "Measured on Cs2S2O6 (hexagonal): bulk modulus 14.97 GPa (293 K, adiabatic, Hill average of single-crystal constants, optical).", "Measured on Cs2S2O6 (hexagonal K1_2, P6322): density 3.49 g/cm³.", "Measured on Cs2S2O6 (hexagonal): longitudinal speed of sound 2.681 km/s (293 K, Hill average of single-crystal constants, optical).", "Measured on Cs2S2O6 (hexagonal): shear modulus 7.66 GPa (293 K, Hill average of single-crystal constants, optical).", "Measured on Cs2S2O6 (hexagonal): transverse speed of sound 1.479 km/s (293 K, Hill average of single-crystal constants, optical)."], "ground_state": {"method": "r²SCAN", "program": "dft", "energy_above_hull_meV_per_atom": 18, "magnetic_order": "none"}, "run_times": {"this_property": ["r²SCAN relaxation in a fixed cell for the elastic constants, 3 runs (20 atoms, 75 k-points): from 21 s (2 steps) to 46 s (5 steps) on 4 vCPUs (Intel Xeon), summing to 1.7 min.", "r²SCAN relaxation in a fixed cell for the elastic constants, 2 runs (20 atoms, 75 k-points): 33 s (7 steps) and 36 s (6 steps) on 16 vCPUs (AMD EPYC).", "Together these used 25 vCPU-minutes."]}}